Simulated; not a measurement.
{"formula": "YPdSb", "space_group": "F-43m", "property": "point defect", "of": {"defect": "Se on Sb's site"}, "method": {"name": "HSE06 supercell at one k-point, with the atoms held where r²SCAN left them after a search in PBEsol, and corrected for its size", "program": "VASP 6.6.1, with our DFT code for the band gap and the permittivities, and pydefect 0.10.1 for the correction"}, "notes": ["Charges from +1 to −1 were calculated, in a supercell of 48 atoms whose images lie 11.4 Å apart. There, at one mean-value k-point, away from Γ, VASP relaxed ten defect structures with PBEsol, and then, with r²SCAN, the best at each charge that the defect held. A relaxation stops, often at its first step in the second functional, once it is predicted to gain under 4 meV more in the first or 8 meV in the second, and that gain is counted. One that runs out of steps may have up to 50 meV left. The size correction (after Kumagai and Oba) uses a static permittivity of 18.0.", "Only the nearest neighbours are listed, so longer bonds may be left out.", "A shallow level's depth isn't the hybrid's own, since the model takes its mass and permittivity from the study in r²SCAN."], "caution": "Some of these results are doubtful; see the notes after them.", "structure": {"cell": {"a": 6.575}, "sites": [["Y", "4a", 0, 0, 0], ["Pd", "4c", 0.25, 0.25, 0.25], ["Sb", "4b", 0.5, 0.5, 0.5]], "relaxed_in": "r²SCAN", "starting_structure": "a calculated one from the Materials Project"}, "values": {"host_band_gap_eV": 0.43, "stable_charges": [1, 0], "transition_levels": [{"charges": "+1/0", "above_valence_band_eV": 0.41, "below_conduction_band_eV": 0.03, "kind": "shallow donor"}]}, "ground_state": {"method": "r²SCAN", "program": "our DFT code", "energy_above_hull_meV_per_atom": 0, "magnetic_order": "none"}, "notes_on_the_results": {"notes": ["VASP then ran HSE06 on two of the defect's structures and on the perfect cell, with the atoms held. Those are the states that were stable in r²SCAN or might become so, and the hybrid hasn't tested any other charge. The valence-band top is the perfect cell's highest level, moved by r²SCAN's step from its k-point to the true top, and the gap of 0.4 eV is HSE06's by our DFT code. These values leave out spin–orbit coupling, which narrows the ground state's gap by 0.08 eV.", "As the Fermi level rises through the gap, the defect's charge goes from +1 to 0. (+1/0) is shallow: no deeper state of its electron was found, and a hydrogen-like model with a calculated band mass of 0.64 free-electron masses binds it by roughly 0.027 eV. No negative state was found to be stable in the gap.", "Counting from the valence-band top, the study from r²SCAN's energies, in the same gap, has (+1/0) shallow, about 0.027 eV from the conduction-band bottom by a hydrogen-like model.", "At a charge of +1, it has 4 Pd at 2.90 Å and 6 Y at 3.27 Å, where Sb had 4 Pd at 2.85 Å and 6 Y at 3.29 Å.", "In HSE06 some of the charge is in a band at a charge of 0, so that state is left out.", "This method can miss carriers that trap themselves on low-spin Co in its oxides, so it may miss one on Pd here, and a shallow level may in truth be deep. At a charge of −1 the extra electrons spread widely from each of the search's usual starting structures that settled in PBEsol, whose conduction band lies too low. So four distorted starting structures were relaxed again at a k-point where that band lies 0.54 eV higher. None gave a settled structure with those electrons localised in the gap. A DX centre isn't ruled out.", "These further numbers aren't settled. A state at a charge of 0 isn't counted, since some of the charge is in a band. If it is counted, then by HSE06's own states, at +1 and 0, (+1/0) lies 0.10 eV below the conduction-band bottom. The energy of so spread an electron depends on the cell. At its one k-point, the perfect crystal's lowest empty level lies 0.14 eV above the conduction-band bottom, and the electron gains up to 0.12 eV by exchange with itself.", "The remaining notes are on the crystal's structure and ground state.", "Without spin–orbit coupling, a narrow gap in r²SCAN of a compound of Sb, Te, Hg or Tl can be too wide as well as too narrow."], "on_the_method": {"known_error": "Twenty donors' levels were 0.13 eV from measured ones on average, but the eight deeper than 0.1 eV were 0.3 off and the worst 1.2."}}, "run_times": {"this_property": ["Our DFT code, r²SCAN single point (3 atoms, 5×5×5 k-mesh): 2 s on 4 vCPUs (AMD EPYC 9R45).", "Our DFT code, HSE06 single point with band energies (3 atoms, 6×6×6 k-mesh, bands at 1 k-point): 12 s on 16 vCPUs (AMD EPYC).", "Our DFT code, r²SCAN single point with band energies (3 atoms, 7×7×7 k-mesh, bands at 4 k-points): 3 s on 4 vCPUs (AMD EPYC).", "Our DFT code, r²SCAN DFPT Γ-point phonons, permittivity and Born charges with their ground state (3 atoms, 7×7×7 k-mesh, further k-points of its own for the field's response): 26 s on 4 vCPUs (AMD EPYC).", "pydefect, finite-size charge corrections, 10 runs: 2 to 3 s each on 4 vCPUs (Intel Xeon), summing to 21 s.", "Its runs, timed or not, include those on the perfect crystal, and the semilocal search for the defect's structures."]}}